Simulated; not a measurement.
{"material": "amorphous Sn₄₁In₃₉Zn₂₀ oxide", "family": "amorphous oxide semiconductors", "design": {"base": "Sn", "second": "Zn", "second_percent": 20, "third": "In", "third_percent": 39, "fourth": null, "fourth_percent": 0}, "nominal_atomic_percent": {"In": 14.97, "O": 61.61, "Sn": 15.74, "Zn": 7.68}, "method": "One cell of this glass, which learned potentials quenched from the melt and DFT then relaxed. One cell's values scatter about the glass's. Springs kept the hot anions from pairing. So fast a quench leaves more disorder than a real glass has, and the composition may really crystallise or unmix. VASP then calculated the cells in r²SCAN+rVV10 at one k-point, without spin. A cell counts as relaxed if no force is over 0.15 eV/Å. A learned potential proposes how the ions follow a strain or a field, and directions in which it slides are pinned. That can leave one cell's modulus a fifth too high. The moduli are Voigt's averages, an upper bound. Neighbours are counted within 1.32 times the cation's usual distance to its three nearest anions, and their means are over the cations. The mean bond length averages each kind of bond's median. The formation energy is from the elements' crystals and molecules, whose runs had their own cutoff and k-meshes, with no correction. The electrons' responses are plain r²SCAN's. ε∞ is from our DFT code, by perturbation theory on a 3×3×3 mesh, with the cells as VASP had relaxed them. The ions' part of κ is VASP's, with Born charges from a finite field at one k-point. The spectrum is VASP's, of independent electrons on a 3×3×3 mesh, with the empty bands raised by HSE06's shift. Tauc's line is fitted where α is 30,000 to 200,000 per cm, and no gap is given where it ends well below the cells' lowest transitions. The index is at 633 nm, from our DFT code's ε∞, with that spectrum's dispersion.", "check_against_measurements": {"summary": "Against measurements on dense films and bulk glasses of oxides and oxynitrides, this method's mean error, and its root-mean-square error in a change, were: density 1% low and 5% (45 cases); Young's modulus 18% low and 21% (29 cases); index 1% high and 3% (34 cases); dielectric constant κ 3% low and 37% (76 cases); Tauc gap 13% low and 23% (31 cases, and 1 with no value). Over amorphous materials of all sorts, they were 1% high and 2% for 50 bond lengths, and 1% high and 13% for 53 coordination numbers. No formation energy or thermal conductivity was compared. Those cases had ε∞ from VASP's finite field at one k-point, so the index and κ with our DFT code's ε∞ haven't been compared with measurements.", "properties": {"density": {"bar": "met", "least_change_taken_as_resolved": "12%"}, "Young's modulus": {"bar": "missed, with an error in a change of 21% (23% among films), against a bar of 11% and 64% for predicting no change", "least_change_taken_as_resolved": "26%"}, "refractive index": {"bar": "missed, with an error in a change of 4.1% among films, against a bar of 3.5% and 19% for predicting no change", "least_change_taken_as_resolved": "7%"}, "dielectric constant κ": {"bar": "missed, with an error in a change of 37% (45% among films), against a bar of 15% and 90% for predicting no change", "least_change_taken_as_resolved": "57%"}, "mean bond length": {"bar": "missed, with an error in a change of 2.7% among films, against a bar of 2% and 22% for predicting no change", "least_change_taken_as_resolved": "4%"}, "mean coordination number": {"bar": "missed, with an error in a change of 13% (15% among films), against a bar of 10% and 69% for predicting no change", "least_change_taken_as_resolved": "17%"}}}, "atoms_in_the_cell": {"In": 16, "O": 64, "Sn": 16, "Zn": 8}, "density_g_per_cm3": 6.595, "youngs_modulus_gpa": 111.089, "mean_coordination": 5.475, "mean_bond_length_angstrom": 2.102, "formation_energy_ev_per_atom": -1.736, "static_dielectric_constant": 17.196, "refractive_index": 2.174, "bulk_modulus_gpa": 116.803, "shear_modulus_gpa": 41.405, "electronic_dielectric_constant": 4.426, "hse06_gap_between_levels_at_gamma_ev": 2.092, "failures": [], "structure_from_the_learned_potential": {"cubic_cell_side_angstrom": 11.009, "positions_angstrom": {"In": [[7.099, 0.436, 7.33], [7.373, 8.554, 9.15], [9.058, 9.001, 1.654], [8.683, 0.73, 4.42], [0.448, 0.823, 1.905], [1.206, 7.994, 1.708], [1.563, 5.531, 7.349], [0.691, 9.578, 4.251], [7.017, 0.223, 1.189], [7.609, 2.597, 9.776], [8.499, 5.457, 8.053], [5.383, 3.177, 1.286], [3.698, 0.04, 1.957], [3.147, 5.737, 0.445], [2.167, 1.937, 10.387], [3.746, 8.039, 8.227]], "O": [[2.253, 9.791, 5.753], [4.379, 10.412, 3.951], [10.808, 0.567, 4.019], [8.877, 3.475, 8.463], [2.833, 9.929, 8.539], [2.141, 7.965, 3.825], [9.061, 7.241, 9.016], [2.908, 1.526, 5.272], [8.594, 4.892, 6.004], [10.493, 8.244, 3.061], [0.791, 0.802, 7.382], [6.721, 7.454, 10.701], [8.123, 9.836, 10.774], [0.825, 0.437, 10.825], [5.246, 6.386, 1.418], [0.903, 3.54, 4.018], [5.216, 9.293, 9.466], [0.442, 2.863, 9.336], [7.065, 4.769, 10.004], [3.502, 5.669, 4.747], [5.689, 3.905, 7.583], [10.714, 9.262, 6.063], [7.856, 7.936, 4.985], [9.609, 5.144, 3.315], [1.923, 3.932, 0.232], [3.058, 7.897, 0.831], [5.44, 9.771, 1.41], [5.424, 2.891, 5.078], [9.621, 0.106, 1.309], [8.569, 2.769, 3.912], [10.791, 3.012, 1.472], [3.372, 1.906, 8.729], [3.768, 5.884, 7.597], [10.696, 8.673, 0.241], [4.533, 4.192, 10.635], [6.636, 6.584, 7.933], [10.946, 2.986, 6.272], [1.725, 5.763, 2.279], [6.722, 0.168, 5.106], [10.888, 5.469, 8.661], [7.648, 9.485, 7.416], [8.817, 1.227, 6.503], [1.513, 7.643, 8.056], [1.71, 10.134, 2.364], [4.254, 6.79, 9.894], [5.444, 1.356, 2.191], [10.69, 9.479, 8.814], [5.208, 7.858, 3.788], [7.681, 2.276, 0.828], [6.35, 1.01, 9.306], [2.318, 1.823, 1.985], [2.523, 3.832, 6.661], [6.032, 5.414, 4.982], [3.781, 0.615, 10.949], [4.762, 8.282, 6.426], [9.248, 4.888, 0.441], [6.973, 4.478, 2.103], [3.933, 4.245, 2.416], [0.411, 5.933, 5.622], [7.883, 10.275, 2.947], [0.916, 6.33, 10.854], [5.001, 0.344, 7.074], [9.149, 0.997, 9.243], [8.025, 7.246, 2.041]], "Sn": [[4.811, 0.977, 5.15], [4.961, 8.229, 0.304], [1.13, 9.819, 7.435], [8.921, 3.591, 2.07], [10.068, 10.638, 10.374], [10.286, 4.371, 5.034], [5.308, 5.243, 9.001], [4.409, 0.213, 9.064], [1.833, 3.733, 2.308], [4.941, 5.876, 3.335], [3.687, 8.716, 4.827], [7.369, 5.917, 0.714], [10.985, 7.517, 9.489], [4.371, 4.397, 6.128], [0.028, 4.444, 10.512], [10.204, 2.026, 7.849]], "Zn": [[8.959, 8.836, 6.262], [1.029, 1.814, 4.974], [2.428, 1.959, 7.126], [8.96, 6.916, 3.731], [6.569, 9.303, 3.963], [6.362, 7.131, 6.048], [1.686, 6.115, 4.214], [7.208, 3.793, 5.109]]}}, "structure_relaxed_by_dft": {"cubic_cell_side_angstrom": 10.998, "positions_angstrom": {"In": [[7.087, 0.437, 7.314], [7.36, 8.547, 9.14], [9.046, 8.989, 1.652], [8.678, 0.722, 4.416], [0.449, 0.827, 1.907], [1.203, 7.996, 1.708], [1.56, 5.513, 7.334], [0.693, 9.578, 4.25], [7.014, 0.224, 1.193], [7.594, 2.593, 9.767], [8.486, 5.453, 8.039], [5.364, 3.165, 1.289], [3.698, 0.036, 1.952], [3.136, 5.739, 0.445], [2.17, 1.944, 10.372], [3.742, 8.027, 8.22]], "O": [[2.262, 9.774, 5.753], [4.371, 10.391, 3.94], [10.797, 0.572, 4.023], [8.878, 3.484, 8.476], [2.827, 9.919, 8.55], [2.135, 7.958, 3.814], [9.052, 7.234, 9.01], [2.902, 1.517, 5.259], [8.582, 4.88, 6.002], [10.478, 8.246, 3.064], [0.789, 0.802, 7.377], [6.721, 7.459, 10.703], [8.115, 9.831, 10.764], [0.828, 0.444, 10.815], [5.229, 6.378, 1.412], [0.911, 3.559, 4.017], [5.211, 9.283, 9.455], [0.445, 2.862, 9.317], [7.047, 4.763, 10.005], [3.497, 5.673, 4.741], [5.692, 3.89, 7.579], [10.71, 9.26, 6.057], [7.851, 7.921, 4.986], [9.602, 5.137, 3.306], [1.91, 3.93, 0.225], [3.046, 7.915, 0.813], [5.438, 9.767, 1.407], [5.419, 2.88, 5.078], [9.613, 0.108, 1.313], [8.565, 2.759, 3.908], [10.776, 3.003, 1.478], [3.381, 1.911, 8.719], [3.763, 5.862, 7.596], [10.691, 8.656, 0.24], [4.511, 4.175, 10.623], [6.625, 6.58, 7.94], [10.939, 2.992, 6.266], [1.715, 5.768, 2.261], [6.718, 0.165, 5.095], [10.878, 5.465, 8.638], [7.647, 9.483, 7.41], [8.801, 1.246, 6.493], [1.512, 7.639, 8.038], [1.709, 10.128, 2.362], [4.251, 6.78, 9.886], [5.442, 1.354, 2.212], [10.681, 9.472, 8.804], [5.2, 7.846, 3.762], [7.676, 2.275, 0.831], [6.347, 1.0, 9.299], [2.325, 1.823, 1.996], [2.521, 3.818, 6.642], [6.032, 5.401, 4.979], [3.787, 0.629, 10.944], [4.755, 8.256, 6.416], [9.239, 4.886, 0.439], [6.956, 4.476, 2.11], [3.921, 4.24, 2.419], [0.399, 5.936, 5.619], [7.877, 10.265, 2.946], [0.918, 6.324, 10.824], [4.987, 0.341, 7.063], [9.145, 1.004, 9.241], [8.026, 7.228, 2.041]], "Sn": [[4.806, 0.967, 5.134], [4.957, 8.222, 0.307], [1.137, 9.813, 7.431], [8.907, 3.586, 2.07], [10.061, 10.632, 10.366], [10.271, 4.37, 5.029], [5.298, 5.229, 8.996], [4.409, 0.212, 9.057], [1.828, 3.732, 2.302], [4.946, 5.863, 3.334], [3.686, 8.696, 4.816], [7.359, 5.911, 0.715], [10.978, 7.517, 9.469], [4.371, 4.389, 6.118], [0.018, 4.442, 10.485], [10.193, 2.03, 7.838]], "Zn": [[8.958, 8.817, 6.265], [1.028, 1.824, 4.966], [2.43, 1.945, 7.119], [8.959, 6.912, 3.734], [6.559, 9.289, 3.956], [6.366, 7.118, 6.049], [1.673, 6.107, 4.203], [7.207, 3.77, 5.106]]}}, "run_times": ["r²SCAN response to a field in our DFT code, 4 runs (99 to 104 atoms): 28 to 31 s each on one H100."]}